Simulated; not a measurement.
{"formula": "BiIrSe", "space_group": "P2_13", "property": "surface energy and band edges", "of": {"face": "(2 1 0)", "termination": "half a plane of Ir, with Bi2Se2 at 1.03 Å beneath it as cut"}, "method": {"name": "r²SCAN on a slab, with HSE06 for the band edges that are marked so", "program": "dft", "known_error": "In our tests on ten faces, ionisation energies were on average 0.4 eV off in HSE06 and 0.8 in r²SCAN, and up to 1.1 and 1.7 too low (MgO), and seven faces' affinities 0.3 and 0.4 eV off on average, and up to 0.9 and 1.2; the surface energy is untested."}, "notes": ["The band edges are the crystal's own, and leave out the face's states in the gap.", "The cut leaves half of one plane on each side, and a face that ends in a whole plane can have very different values.", "The cut breaks 6.7 Bi–Ir (2.70 Å), 4.4 Ir–Se (2.57 Å) and 2.2 Bi–Se (2.75 Å) bonds per nm², for the two new faces together.", "The slab is bare and stoichiometric. A learned potential (PET-OMat) chose its cut and starting positions, from which r²SCAN relaxed it, with its middle held. A reconstruction may have been missed.", "The remaining notes are on the crystal's structure and ground state.", "Without spin–orbit coupling, the gap in r²SCAN of a compound of Pb, Bi or Po can be far wider than the real one, as it is in PbTe and Bi₂Te₃.", "With spin–orbit coupling a gap in r²SCAN is usually too narrow, so it needn't be nearer the real one than the gap without."], "caution": "Some of these results are doubtful; see the notes after them.", "structure": {"cell": {"a": 6.345}, "sites": [["Bi", "4a", 0.3703, 0.3703, 0.3703], ["Ir", "4a", 0.0132, 0.0132, 0.0132], ["Se", "4a", 0.6208, 0.6208, 0.6208]], "relaxed_in": "r²SCAN", "starting_structure": "a calculated one from the Materials Project", "slab": {"atoms": 72, "thickness_A": 17.0, "surface_cell": {"a": 6.34, "b": 14.19, "gamma": 90.0}}}, "values": {"surface_energy_J_per_m2": 0.98, "ionisation_energy_eV": 4.83, "electron_affinity_eV": 4.03, "ionisation_energy_hse06_eV": 5.0, "electron_affinity_hse06_eV": 3.82, "gap_at_face_eV": 0.42, "filled_surface_states_above_valence_top_eV": 0.17, "empty_surface_states_below_conduction_bottom_eV": 0.2, "tensile_surface_stress_averaged_over_directions_N_per_m": 0.3, "outer_atoms_move_out_from_slab_middle_A": {"Ir": -1.45}}, "ground_state": {"method": "r²SCAN", "program": "dft", "energy_above_hull_meV_per_atom": 0, "magnetic_order": "none"}, "notes_on_the_results": {"notes": ["Relaxing forms new Bi–Ir bonds of 2.62 Å in place of severed ones.", "It moves Ir atoms by up to 1.7 Å, so the values are of a face that has rearranged, and may no longer end as it was cut.", "The band edges in HSE06 rest on its gap for the crystal, of 1.18 eV. In our tests on eight semiconductors of Ru or Ir, HSE06's gaps were 0.3 eV wider than measured on average, and r²SCAN's were the nearer in six.", "The values leave out spin–orbit coupling, which takes the crystal's gap from 0.80 to 0.64 eV, and can move both band edges."]}, "run_times": {"this_property": ["The learned potential PET-OMat, first guess at the structure, which DFT may not use (12 atoms): 8 s on 4 vCPUs (AMD EPYC).", "The learned potential PET-OMat, screening and relaxations of candidate slabs, 3 runs (at most 128 atoms): from 55 s (1 face) to 3.7 min (7 faces) on 16 vCPUs (AMD EPYC), summing to 6.5 min.", "r²SCAN relaxation in a fixed cell, 3 runs (cell with vacuum): from 2.2 min (24 atoms, 16 k-points, 5 steps) to 5.7 min (48 atoms, 8 k-points, 7 steps) on 4 vCPUs (AMD EPYC), summing to 11 min.", "r²SCAN relaxation in a fixed cell (36 atoms, 30 k-points, cell with vacuum, 6 steps): 1.8 min on 16 vCPUs (AMD EPYC).", "r²SCAN single point, 6 runs: from 22 s (12 atoms, 150 k-points) to 10 min (36 atoms, 63 k-points, cell with vacuum) on 4 vCPUs, summing to 17 min.", "r²SCAN relaxation in a fixed cell, 6 runs (cell with vacuum): from 68 s (36 atoms, 12 k-points, 9 steps) to 3.6 min (60 atoms, 30 k-points, 7 steps) on 16 vCPUs, summing to 13 min.", "r²SCAN single point, 8 runs (cell with vacuum): from 21 s (36 atoms, 12 k-points) to 2.5 min (60 atoms, 63 k-points) on 16 vCPUs (AMD EPYC), summing to 8.2 min.", "r²SCAN single point, 2 runs: 20 s (24 atoms, 9 k-points, cell with vacuum) and 25 s (12 atoms, 160 k-points) on 4 vCPUs (AMD EPYC).", "r²SCAN single point with band energies, 4 runs (cell with vacuum): from 54 s (36 atoms, 25 k-points, bands at 16 k-points) to 4.3 min (60 atoms, 63 k-points, bands at 16 k-points) on 16 vCPUs (AMD EPYC), summing to 12 min.", "r²SCAN single point with band energies, 2 runs (12 atoms, bands at 1 k-point): 9 s (54 k-points) and 12 s (5×5×5 k-mesh) on 4 vCPUs (AMD EPYC).", "HSE06 single point with band energies (12 atoms, 54 k-points, bands at 4 k-points): 58 s on 16 vCPUs (AMD EPYC).", "HSE06 single point (12 atoms, 54 k-points): 34 s on 16 vCPUs (AMD EPYC).", "HSE06 single point, 4 runs (cell with vacuum): from 57 s (24 atoms, 9 k-points) to 5.6 min (36 atoms, 12 k-points) on 16 vCPUs, summing to 15 min.", "Together these used 18 vCPU-hours.", "These runs were for 4 cuts of its faces together."]}}